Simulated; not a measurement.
{"formula": "LiSbP4O12", "space_group": "C2/c", "property": "relaxed structure and formation energy", "method": {"name": "r²SCAN", "program": "dft", "known_error": "On oxides and halides in our tests, it missed measured formation enthalpies by 0.07 eV per atom and volumes by 1% on average. Its competing phases and elements may have used any of our builds. Put on one zero, their energies agreed within 0.13 meV per atom in nine of ten, but about one magnetic run in fifty ended in another state."}, "notes": ["A learned potential took the relaxation's first steps, and DFT finished it. No distortion of lower symmetry was looked for, except any that an order of spins or orbitals brings, so the crystal may be unstable against one.", "The values with spin–orbit coupling rest on a further run, with no atom moved. All the others leave it out.", "The hull is built from a list of measured and predicted phases of these elements, in the same method. Most of those were relaxed by a learned potential and then loosely by DFT, which in a few left the potential's cell as it was.", "A label such as P1 counts that element's sites, in the structure's order.", "The formation energy is relative to bcc Li, rhombohedral Sb, black P (measured enthalpies usually start from red P or else from white P, which lies higher) and O₂ molecules.", "The relaxed crystal is itself among the listed phases, one from the Materials Project.", "The gap in r²SCAN is typically 20 to 30% too narrow, by our tests.", "With spin–orbit coupling a gap in r²SCAN is usually too narrow, so it needn't be nearer the real one than the gap without."], "structure": {"cell": {"a": 16.297, "b": 7.003, "c": 9.765, "beta": 125.82}, "sites": [["Li", "4e", 0, 0.1887, 0.25], ["Sb", "4e", 0, 0.6666, 0.25], ["P", "8f", 0.1398, 0.0608, 0.6208], ["P", "8f", 0.1441, 0.3509, 0.1921], ["O", "8f", 0.0676, 0.4109, 0.2243], ["O", "8f", 0.067, 0.0245, 0.4371], ["O", "8f", 0.1259, 0.2242, 0.7024], ["O", "8f", 0.1229, 0.3982, 0.0252], ["O", "8f", 0.1537, 0.1275, 0.2263], ["O", "8f", 0.2497, 0.0739, 0.6559]], "relaxed_in": "r²SCAN", "before_relaxation": {"source": "a calculated one from the Materials Project", "space_group": "C2/c", "cell": {"a": 16.409, "b": 7.129, "c": 9.82, "beta": 125.5}, "sites": [["Li", "4e", 0, 0.1926, 0.25], ["Sb", "4e", 0, 0.6736, 0.25], ["P", "8f", 0.1389, 0.0571, 0.6196], ["P", "8f", 0.1442, 0.3506, 0.1901], ["O", "8f", 0.068, 0.4126, 0.2221], ["O", "8f", 0.0688, 0.0195, 0.4359], ["O", "8f", 0.121, 0.218, 0.6974], ["O", "8f", 0.1245, 0.3937, 0.0234], ["O", "8f", 0.1533, 0.129, 0.2261], ["O", "8f", 0.2495, 0.0752, 0.6584]]}}, "values": {"formation_energy_eV_per_atom": -2.21, "energy_above_hull_meV_per_atom": 0, "cohesive_energy_eV_per_atom": 5.09, "band_gap_eV": 5.36, "gap_is_direct": false, "least_direct_gap_eV": 5.37, "density_g_per_cm3": 3.27, "volume_Å3_per_atom": 12.55, "magnetic_order": "none", "formation_energy_with_spin_orbit_eV_per_atom": -2.207, "band_gap_with_spin_orbit_eV": 5.15, "least_direct_gap_with_spin_orbit_eV": 5.18, "dimensions_of_bonding": 3, "is_polar": false, "nearest_neighbours_Å": {"P–O": 1.48, "Li–O": 1.88, "Sb–O": 2.19}, "neighbours": {"Li": "6 O (2 at 1.88, 2 at 2.01 and 2 at 2.68 Å)", "Sb": "8 O (6 at 2.19 to 2.48 and 2 at 2.91 Å)", "P1 and P2": "4 O at 1.48 to 1.62 Å", "O1": "1 P at 1.51 Å, 1 Li at 2.01 Å and 1 Sb at 2.19 Å", "O2": "1 P at 1.48 Å, 1 Li at 1.88 Å and 1 Sb at 2.91 Å", "O3 and O4": "1 P at 1.49 Å and 1 Sb at 2.27 to 2.48 Å (P–O–Sb 137 to 138°)", "O5": "2 P at 1.59 and 1.61 Å (136° apart) and 1 Li at 2.68 Å", "O6": "2 P at 1.57 and 1.62 Å (134° apart)"}, "shortest_distances_of_other_pairs_Å": {"Li–P": 2.95, "Li–Sb": 3.35}, "lowest_mixture_of_other_formulas": [{"formula": "SbP5O14", "space_group": "Pnma", "share_of_atoms": 0.37, "formation_energy_eV_per_atom": -2.108, "structure_is_by_analogy": true}, {"formula": "Sb2P4O13", "space_group": "C2/c", "share_of_atoms": 0.352, "formation_energy_eV_per_atom": -2.09, "structure_is_by_analogy": true}, {"formula": "LiPO3", "space_group": "P2/c", "share_of_atoms": 0.278, "formation_energy_eV_per_atom": -2.458}], "energy_above_that_mixture_meV_per_atom": -11}, "notes_on_the_results": {"notes": ["Through its 6 O, Li shares edges with 2 Sb and 2 P, and corners with 4 P. Through its 8 O, Sb shares edges with 2 Li, and corners with 8 P. Through its 4 O, P1 shares corners with 2 Li, 2 Sb and 2 P (P–O–P 134 to 136°). Through its 4 O, P2 shares an edge with 1 Li, and corners with 2 Sb and 2 P (P–O–P 134 to 136°).", "Another structure of this formula, one from the Materials Project in space group P2_1/c, lies 9 meV per atom above the crystal.", "No moments survive from a start with parallel spins.", "The band gap is indirect, from a point near k = (1, 0.24, 0) to the zone-boundary point k = (1, 0, 0). At their nearest, the two edges' k-points lie 0.21 Å⁻¹ apart. The least direct gap lies at the zone-boundary point k = (1, 0, 0). Here k is in the reciprocal axes of the conventional cell."]}, "run_times": {"relaxation_and_ground_state": ["The learned potential PET-MAD, first guess at the structure, which DFT may not use (36 atoms): 21 s on 4 vCPUs (Intel Xeon).", "r²SCAN single point, 2 runs (36 atoms): 12 s (24 k-points, spin-polarised) and 22 s (96 k-points) on 16 vCPUs (Intel Xeon).", "r²SCAN single point (36 atoms, 16 k-points): 20 s on 4 vCPUs (Intel Xeon).", "r²SCAN relaxation (36 atoms, 24 k-points, 7 steps): 19 s on 16 vCPUs (Intel Xeon).", "r²SCAN single point with band energies, 3 runs (36 atoms, 24 k-points): from 14 s (bands at 15 k-points) to 33 s (bands at 75 k-points) on 16 vCPUs (Intel Xeon), summing to 68 s.", "r²SCAN+SOC single point with band energies, 2 runs (36 atoms, 16 k-points): 43 s (with a search for the band edges over many further k-points) and 46 s (bands at 14 k-points) on 16 vCPUs (Intel Xeon).", "Together these used 59 vCPU-minutes."]}}